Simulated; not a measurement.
{"formula": "Li4PdGeO6", "space_group": "C2", "property": "orbital make-up of the electronic states", "method": {"name": "r²SCAN, with Löwdin's projections of the states", "program": "our DFT code", "known_error": "In our tests on 61 crystals, our DFT code and VASP agreed within 0.05 eV on a centre and 1 point on a share nine times in ten, but another choice of orbitals often changes a share by 10 to 60% of itself, and typically moves a centre by 0.1 eV, or by 0.3 for an early metal's d and 0.7 for a metal's p."}, "notes": ["Our DFT code projects the states on free atoms' orbitals, made orthogonal by Löwdin's method, and our own script averages over energy, so counts and shares are approximate.", "A shell's centre is the mean energy of the middle 80% of its filled states, over all its element's atoms, and its marks are the means around their 10% and 90% points. Its count includes its share of the bonds, so a formally empty shell has one too.", "What a shell has below the lowest energy that is counted, as in the 2s bands of N, O and F, is left out, so its count can be short.", "Energies are from the valence-band top, and states are counted down to −12 eV, or −17 for Ge 4s. A shell may have gaps between its marks, so its centre is a mean and needn't be a level. Weight in a distant band can pull a mark far out, and the centre too.", "The shares of the highest filled and the lowest empty state are means over any states that are degenerate with them. Those within 0.3 eV can differ, since a flatter band nearby can outweigh that state.", "The rest of the states lies in shells that aren't named, such as most elements' outer s, or in no orbital, as between the atoms. Most metals' empty p shells aren't projected on, so their neighbours' counts and shares take in part of that weight.", "The remaining notes are on the crystal's structure and ground state.", "In our tests on compounds of Rh, Ir, Pd, Pt or Au with oxygen or a halogen, the gap in r²SCAN was typically 30 to 50% narrower than HSE06's, which may itself be too wide."], "structure": {"cell": {"a": 5.036, "b": 8.715, "c": 5.054, "beta": 109.6}, "sites": [["Li", "2a", 0, 0, 0], ["Li", "2a", 0, 0.3241, 0], ["Li", "2a", 0, 0.6672, 0], ["Li", "2b", 0, 0.1629, 0.5], ["Pd", "2b", 0, 0.8299, 0.5], ["Ge", "2b", 0, 0.4961, 0.5], ["O", "4c", 0.2224, 0.6557, 0.7299], ["O", "4c", 0.2359, 0.4896, 0.2746], ["O", "4c", 0.243, 0.3438, 0.7281]], "relaxed_in": "r²SCAN", "starting_structure": "a calculated one from the Open Quantum Materials Database"}, "values": {"filled_shells": {"Pd 4d": {"electrons_per_atom": 7.9, "centre_eV": -3.54, "lower_mark_eV": -5.8, "upper_mark_eV": -0.4}, "Ge 4s": {"electrons_per_atom": 0.6, "centre_eV": -7.15, "lower_mark_eV": -7.7, "upper_mark_eV": -3.5}, "Ge 4p": {"electrons_per_atom": 0.9, "centre_eV": -4.6, "lower_mark_eV": -5.9, "upper_mark_eV": -2.0}, "O 2p": {"electrons_per_atom": 5.1, "centre_eV": -2.62, "lower_mark_eV": -5.6, "upper_mark_eV": -0.7}}, "shares_within_0.3_eV_of_the_valence_band_top_percent": {"O 2p": 69, "Pd 4d": 28, "the rest": 2}, "shares_within_0.3_eV_of_the_conduction_band_bottom_percent": {"O 2p": 49, "Pd 4d": 42, "Ge 4p": 1, "the rest": 8}, "shares_of_the_highest_filled_state_percent": {"O 2p": 72, "Pd 4d": 26, "the rest": 2}, "shares_of_the_lowest_empty_state_percent": {"O 2p": 46, "Pd 4d": 44, "Ge 4p": 1, "the rest": 9}}, "ground_state": {"method": "r²SCAN", "program": "our DFT code", "energy_above_hull_meV_per_atom": 0, "magnetic_order": "none"}, "run_times": {"this_property": ["Our DFT code, r²SCAN single point with density of states (12 atoms, 6×6×6 k-mesh, 2,028-point k-mesh for the density of states): 21 s on 16 vCPUs (AMD EPYC)."]}}